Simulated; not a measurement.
{"formula": "CsLiSrBr4", "space_group": "P2_1/m", "property": "relaxed structure and formation energy", "method": {"name": "r²SCAN+rVV10", "program": "dft"}, "notes": ["A learned potential took the relaxation's first steps, and DFT finished it. No distortion of lower symmetry was looked for, except any that an order of spins or orbitals brings, so the crystal may be unstable against one.", "The hull is built from a list of measured and predicted phases of these elements, in the same method. Most of those were relaxed by a learned potential and then loosely by DFT, which in a few left the potential's cell as it was.", "A label such as Br1 counts that element's sites, in the structure's order.", "The formation energy is relative to bcc Cs, bcc Li, fcc Sr (ferromagnetic in r²SCAN+rVV10, unlike the real metal; the moments lower that metal by about 8 meV per Sr atom) and solid Br₂.", "Our list of phases has no other structure of this formula, so none was compared.", "The gap of a halide in r²SCAN+rVV10 is typically 25 to 35% too narrow, by our tests."], "values": {"formation_energy_eV_per_atom": -2.116, "energy_above_hull_meV_per_atom": 25, "cohesive_energy_eV_per_atom": 3.58, "band_gap_eV": 4.87, "gap_is_direct": true, "least_direct_gap_eV": 4.87, "density_g_per_cm3": 3.92, "volume_Å3_per_atom": 33.13, "magnetic_order": "none", "dimensions_of_bonding": 3, "is_polar": false, "nearest_neighbours_Å": {"Li–Br": 2.44, "Sr–Br": 3.03, "Cs–Br": 3.46}, "neighbours": {"Cs": "9 Br at 3.46 to 4.30 Å and 1 Li at 3.94 Å [2 more Br at 5.03 Å]", "Li": "4 Br (2 at 2.44 and 2 at 2.46 Å) [LiBr₄ tetrahedron, angles 99 to 115°]", "Sr": "8 Br (6 at 3.03 to 3.13 and 2 at 3.90 Å) and 2 Li at 3.65 and 3.72 Å [1 more Br at 4.32 Å]", "Br1": "1 Li at 2.44 Å, 1 Sr at 3.12 Å and 4 Cs (1 at 3.66, 2 at 3.82 and 1 at 4.30 Å)", "Br2": "1 Li at 2.44 Å, 3 Sr (1 at 3.03 and 2 at 3.90 Å) and 1 Cs at 3.46 Å", "Br3": "1 Li at 2.46 Å, 2 Sr at 3.09 and 3.13 Å and 2 Cs at 3.68 and 3.84 Å"}, "lowest_mixture_of_other_formulas": [{"formula": "CsSr2Br5", "space_group": "P2_1/c", "share_of_atoms": 0.571, "formation_energy_eV_per_atom": -2.363, "structure_is_by_analogy": true}, {"formula": "Cs3Li2Br5", "space_group": "Imm2", "share_of_atoms": 0.238, "formation_energy_eV_per_atom": -1.931, "structure_is_from": "the Materials Project"}, {"formula": "LiBr", "space_group": "Fm-3m", "share_of_atoms": 0.191, "formation_energy_eV_per_atom": -1.736, "structure_is_from": "the Materials Project"}], "energy_above_that_mixture_meV_per_atom": 25}, "structure": {"cell": {"a": 6.969, "b": 7.304, "c": 9.746, "beta": 110.77}, "sites": [["Cs", "2e", 0.2485, 0.25, 0.4399], ["Li", "2e", 0.7124, 0.25, 0.816], ["Sr", "2e", 0.2728, 0.25, 0.948], ["Br", "2e", 0.9052, 0.25, 0.6503], ["Br", "2e", 0.9334, 0.25, 0.0738], ["Br", "4f", 0.4719, 0.5072, 0.785]], "relaxed_in": "r²SCAN+rVV10", "before_relaxation": {"source": "a calculated one from the Alexandria database", "space_group": "P2_1/m", "cell": {"a": 7.272, "b": 7.534, "c": 9.881, "beta": 109.36}, "sites": [["Cs", "2e", 0.239, 0.25, 0.4392], ["Li", "2e", 0.7265, 0.25, 0.8253], ["Sr", "2e", 0.2781, 0.25, 0.9492], ["Br", "2e", 0.9254, 0.25, 0.6627], ["Br", "2e", 0.9488, 0.25, 0.0759], ["Br", "4f", 0.4874, 0.5019, 0.7929]]}}, "notes_on_the_results": {"notes": ["Through its 4 Br, Li shares edges with 4 Sr. Through its 8 Br, Sr shares edges with 4 Li and 4 Sr, and corners with 2 Sr. That count leaves out Cs.", "No moments survive from a start with parallel spins.", "The band gap is direct, at Γ."], "on_the_method": {"known_error": "On compounds with a large volume per atom in our tests, it missed measured formation enthalpies by 0.06 eV per atom and volumes by 1.7% on average. Its competing phases and elements may have used any of our builds. Put on one zero, their energies agreed within 0.13 meV per atom in nine of ten, but about one magnetic run in fifty ended in another state."}}, "run_times": {"relaxation_and_ground_state": ["The learned potential PET-MAD, first guess at the structure, which DFT may not use (14 atoms): 11 s on 4 vCPUs (AMD EPYC).", "r²SCAN+rVV10 single point (14 atoms, 24 k-points, spin-polarised): 23 s on 4 vCPUs (Intel Xeon).", "r²SCAN+rVV10 single point (14 atoms, 90 k-points): 11 s on 16 vCPUs (Intel Xeon).", "r²SCAN+rVV10 relaxation (14 atoms, 24 k-points, 6 steps): 9 s on 16 vCPUs (Intel Xeon).", "r²SCAN+rVV10 single point with band energies (14 atoms, 24 k-points, bands at 73 k-points): 15 s on 16 vCPUs (Intel Xeon).", "r²SCAN+rVV10 single point with band energies (14 atoms, 24 k-points, bands at 5 k-points): 17 s on 4 vCPUs (Intel Xeon).", "Together these used 13 vCPU-minutes."]}}